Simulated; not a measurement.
{"property": "binding of a point defect to a dislocation", "host": "SiC", "host_structure": "4H", "dislocation": "Frank partial of vacancy type", "burgers_vector": "1/4[0001], 2.52 Å long", "line": "⟨11-20⟩", "fault_plane": "(0001)", "core": "Si core", "form": "a bonding that a classical potential proposed, split or spread over 6 Å", "defect": "C vacancy", "series": ["Substitutes for C, and its vacancy, at the Frank partial of vacancy type (Si core) in 4H-SiC, by defect", "C vacancy at the dislocations of 4H-SiC, by dislocation"], "definition": "The defect's energy in the perfect crystal less that at its best place found at the core, each over the same cell without it, so that a positive value means attraction. The defect is defined by the atoms added and removed, and may take any shape. The main value has the Fermi level at the middle of each method's own gap, and on each side the charge that HSE06 makes stable there, among those found. The cores' own bands keep their filling.", "cell": "A periodic cell of 720 atoms, 12.3 Å long along the line, has two straight dislocations of opposite sign, joined by a ribbon of Frank stacking fault. Each lies 16 Å from the nearest other, and the cell was strained to cancel its mean stress, except along the line. The two cores are chemically unlike. One dislocation takes the defect.", "method": "Plane-wave PAW DFT in our DFT code, at 0 K, with no vibrations or spin–orbit coupling. Every run has a cutoff of 330 eV (the middle of its fade, and below the program's default for many elements) and Gaussian smearing of 0.01 eV. r²SCAN relaxed the structures, at its own lattice. The values in HSE06 and a dielectric-dependent r²SCAN hybrid (15.1% exact exchange, which is 1/ε∞ in r²SCAN) are single points on those. Each supercell's energy follows our DFT code's search for lower electronic states, magnetic ones included. The reference is a perfect supercell of 768 atoms with the same length along the line. Forces are under 0.02 eV/Å, at the k-point (¼, ¼, ¼). Charged cells have Kumagai and Oba's correction, with r²SCAN's static permittivity (a mean of 10.0), and the two cells are aligned by the potential at the atoms farthest from the cores. A charge counts only where our own test finds its carriers bound to the defect, and not spread through the cell or along a core. A carrier that only a hybrid's own relaxation would trap is missed.", "search": "At the core the learned potential PET-MAD made 56 relaxations, from unlike sites and from random leaps. At each charge of the main search another learned potential relaxed 36 starts. In 128 more in all, a neighbour had filled the vacancy. DFT relaxed 23 structures: the lowest of those and some sites picked for their strain or bonding, and at other charges its own lowest and some with a bond opened. The perfect crystal was searched likewise, with 12 in DFT.", "known_errors": "This kind of calculation missed its small check against measurements. In Si, r²SCAN binds neutral O 44% and neutral B 90% more strongly than measured, and neutral Au 53% more weakly, though measurements average over sites. A weaker check of sites, mostly against images of nitride alloys, passed with 9 of 10: in eight cases in GaN, AlN and diamond (four from one experiment) r²SCAN puts the solute on the observed side of the core, as its size alone would, and in GaN it picks the dislocation that gathers more Al, but not the one that gathers more Mg. Binding energies in other hosts, and the charge levels, are unchecked. In 15 repeats, a cell with 1.8 times the atoms changed r²SCAN's binding by 0.025 eV (3%) on average, and by up to 0.08 eV (20%) for a charged dopant in GaAs. In 5, a longer line changed it by 0.016 eV (1%) on average. In 29 random cases, two searches from different seeds, one twice as wide and neither with exchanges of atoms, gave main values within 0.05 eV in 25. For a vacancy and an interstitial in SiC they differed by 0.6 and 0.7 eV (19 and 66%). In 6 cases the energy at some charge differed by over 0.1 eV, so the other charges and the levels are less sure. On 67 bindings in 14 semiconductors, r²SCAN in VASP differed by 0.024 eV (2%) on average, and at most by 0.18 eV (43%), for Cu in InP. That leaves out five in which VASP ended in another spin state, and those in which it gave no value. In 58 tests of r²SCAN, PBEsol and RPBE on small cells, these settings gave forces within 0.5% of those at 600 eV with the default cores.", "charge": {"at_the_core": 0, "in_the_perfect_crystal": 2}, "binding_energy_eV": {"r²SCAN": 2.97, "HSE06": 2.73, "dielectric-dependent r²SCAN hybrid": 2.9}, "agreement": "All find attraction. They span 0.24 eV, or 8% of their mean size.", "by_charge": {"+2": {"r²SCAN at the core": "3 Si at 1.52–2.07 Å from the defect's middle, 0.0 μB", "r²SCAN in the perfect crystal": "4 Si at 2.00–2.07 Å from the defect's middle, 0.0 μB", "binding_eV": {"r²SCAN": 1.89, "HSE06": 1.8}}, "+1": {"r²SCAN at the core": "3 Si at 1.52–2.07 Å from the defect's middle, 1.0 μB", "r²SCAN in the perfect crystal": "4 Si at 1.91–1.95 Å from the defect's middle, 1.0 μB", "binding_eV": {"r²SCAN": 2.51, "HSE06": 2.47}}, "0": {"r²SCAN at the core": "3 Si at 1.51–2.07 Å from the defect's middle, 0.0 μB", "r²SCAN in the perfect crystal": "4 Si at 1.82–1.85 Å from the defect's middle, 0.0 μB", "binding_eV": {"r²SCAN": 2.99, "HSE06": 2.94}}, "−1": {"r²SCAN at the core": "2 Si at 0.74–1.95 Å from the defect's middle, 1.0 μB, but not stable while the clean core is neutral, so the core itself may hold these carriers", "r²SCAN in the perfect crystal": "4 Si at 1.71–1.82 Å from the defect's middle, 1.0 μB"}, "−2": {"r²SCAN at the core": "2 Si at 0.88–1.89 Å from the defect's middle, 0.0 μB, but not stable while the clean core is neutral, so the core itself may hold these carriers", "r²SCAN in the perfect crystal": "4 Si at 1.18–1.87 Å from the defect's middle, 0.0 μB"}}, "charge_levels": {"about": "Transitions between the charges that count, in eV above the perfect crystal's valence edge, so with no shallow, hydrogen-like ones. HSE06 has only the charges that r²SCAN makes stable in or near its gap, at the core or in the crystal. The core's are given only within the window in which the clean core stays neutral, as judged by the clean array's bands and by opening a bond to trap two carriers.", "r²SCAN": {"crystal's_gap": 2.61, "in_the_perfect_crystal": {"+2/+1": 1.21, "+1/0": 1.41, "0/−1": 2.3, "−1/−2": 2.31}, "window": [0.57, 1.74], "at_the_core": {"+1/0": 0.93}, "binding_eV_with_the_Fermi_level_at_the_window's_ends": [1.89, 2.99]}, "HSE06": {"crystal's_gap": 3.14, "in_the_perfect_crystal": {"+2/+1": 1.66, "+1/0": 1.7, "0/−2": 2.74}, "window": [0.59, 2.27], "at_the_core": {"+2/+1": 0.99, "+1/0": 1.23}, "binding_eV_with_the_Fermi_level_at_the_window's_ends": [1.8, 2.94]}}, "by_place": {"about": "r²SCAN's binding at each unlike place that it relaxed, with the charge 0 there and in the perfect crystal. The crystal has hexagonal and cubic sites, and the reference is the lower, so a place of the other sort includes their difference.", "columns": ["x from the core's middle (Å)", "y", "the clean site's volume (% over the crystal's)", "nearest atoms", "binding (eV)"], "rows": [[0.0, 0.8, 8.6, "3 Si at 1.51–2.07 Å from the defect's middle", 2.99], [-0.4, 1.2, 8.6, "2 Si at 0.55–2.06 Å from the defect's middle", 2.93], [-4.0, 1.2, -5.5, "4 Si at 1.74–2.11 Å from the defect's middle", 2.35], [-0.6, 3.4, -2.9, "4 Si at 1.62–1.94 Å from the defect's middle", 1.6], [2.8, 0.0, 19.3, "4 Si at 1.86–2.31 Å from the defect's middle", 1.17], [-7.5, 8.8, 0.2, "4 Si at 1.79–1.86 Å from the defect's middle", 0.0, "between the dislocations"]]}, "structures_in_r²SCAN": {"about": "Of the main states. Atoms are given in Å from the middle of the defect, with z along the line, and at the core y normal to (0001). The crystal's nearest neighbours are 1.89 Å apart.", "clean_core": {"period_ang": 3.08, "in_6.16_ang_of_line": {"rings_of_3_4_5_or_7_atoms": {"5": 6, "7": 10}, "atoms_without_their_four_usual_neighbours": {"Si bonded to 3 C and 1 Si": 8}}, "shortest_and_longest_bonds_ang": {"Si–C": [1.82, 2.07], "Si–Si": [2.26, 2.51]}, "least_and_greatest_bond_angle_deg": [85, 136]}, "at_the_core": {"ang_from_the_core's_middle": 0.8, "side": "level with its middle", "clean_site's_Voronoi_volume_percent_over_the_crystal's": 8.6, "clean_site's_neighbours": {"Si": 4}, "electron's_potential_energy_at_the_clean_site_over_the_far_atoms'_eV": -0.22, "nearest_atoms": "3 Si at 1.51–2.07 Å from the defect's middle", "ang_off_its_site": 0.01, "host_atoms_that_moved_over_0.3_bonds": 1, "moment_added_to_the_cell_muB": 0.0, "atoms": ["Si -0.20 0.48 1.42", "Si -1.18 -1.42 0.39", "Si 2.04 0.17 0.34", "Si -1.13 0.91 -1.68", "C -0.05 0.01 -2.95", "C -0.53 2.41 1.66", "C -0.55 2.62 -1.37", "C 2.18 2.12 0.21", "C -2.12 -1.83 -1.25", "C 2.76 -0.71 -1.28", "C 0.15 -0.12 3.19", "Si -3.09 1.03 0.20", "Si 0.23 -3.33 0.29"]}, "in_the_perfect_crystal": {"nearest_atoms": "4 Si at 2.00–2.07 Å from the defect's middle", "ang_off_its_site": 0.0, "host_atoms_that_moved_over_0.3_bonds": 0, "moment_added_to_the_cell_muB": 0.0, "charge_correction_eV": 0.32, "atoms": ["Si -0.94 0.67 -1.63", "Si -0.94 0.67 1.63", "Si 1.88 0.68 0.00", "Si 0.00 -2.07 0.00", "C -2.66 -0.01 -1.52", "C 2.65 -0.01 1.54", "C -2.66 -0.01 1.52", "C 2.65 -0.01 -1.54", "C 0.01 -0.01 -3.07", "C 0.01 -0.01 3.07", "C 0.89 -2.50 -1.54", "C 0.89 -2.50 1.54", "C -1.78 -2.50 0.00", "C -0.89 2.52 1.53", "C -0.89 2.52 -1.53", "C 1.77 2.52 0.00", "Si 0.00 3.16 0.00"]}}, "run_times": ["r²SCAN relaxation of the host alone in the dipole's cell, with a search for lower electronic states, in our DFT code (720 atoms): 504 s on 16 vCPUs (AMD EPYC).", "a search of a defect's sites and shapes, with the learned potential PET-MAD, 2 runs (720 to 768 atoms): 332 to 407 s each on 16 vCPUs (AMD EPYC).", "r²SCAN relaxation of the defect in the dipole's cell, with a search for lower electronic states, in our DFT code, 22 runs (719 atoms): 26 to 113 s each on one H100.", "relaxations with a learned potential, and not DFT, 19 runs (719 to 767 atoms): 7 to 19 s each on one shared H100.", "r²SCAN relaxation of the defect in the dipole's cell, with a search for lower electronic states, in our DFT code (719 atoms): 2,818 s on 16 vCPUs (AMD EPYC 9755).", "HSE06 single point of the defect in the dipole's cell, with a search for lower electronic states, in our DFT code, 5 runs (719 atoms): 42 to 46 s each on one H100.", "HSE06 single point of the host alone in the dipole's cell, with a search for lower electronic states, in our DFT code (720 atoms): 39 s on one H200.", "r²SCAN relaxation of carriers that the clean core traps, in the dipole's cell, with a search for lower electronic states, in our DFT code, 2 runs (720 atoms): 547 to 781 s each on 16 vCPUs (AMD EPYC).", "HSE06 single point of carriers that the clean core traps, in the dipole's cell, with a search for lower electronic states, in our DFT code (720 atoms): 39 s on one H200.", "dielectric-dependent r²SCAN hybrid single point of the defect in the dipole's cell, with a search for lower electronic states, in our DFT code (719 atoms): 58 s on one H100.", "dielectric-dependent r²SCAN hybrid single point of the host alone in the dipole's cell, with a search for lower electronic states, in our DFT code (720 atoms): 57 s on one H200.", "r²SCAN relaxation of the host alone in the perfect supercell, with a search for lower electronic states, in our DFT code (768 atoms): 617 s on 16 vCPUs (AMD EPYC).", "r²SCAN relaxation of the defect in the perfect supercell, with a search for lower electronic states, in our DFT code, 12 runs (767 atoms): 26 to 72 s each on one H100.", "HSE06 single point of the defect in the perfect supercell, with a search for lower electronic states, in our DFT code, 4 runs (767 atoms): 45 to 46 s each on one H100.", "HSE06 single point of the host alone in the perfect supercell, with a search for lower electronic states, in our DFT code (768 atoms): 44 s on one H200.", "dielectric-dependent r²SCAN hybrid single point of the defect in the perfect supercell, with a search for lower electronic states, in our DFT code (767 atoms): 64 s on one H100.", "dielectric-dependent r²SCAN hybrid single point of the host alone in the perfect supercell, with a search for lower electronic states, in our DFT code (768 atoms): 69 s on one H200."]}